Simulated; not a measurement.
{"formula": "NbSiSb", "space_group": "P4/nmm", "property": "Seebeck coefficient against doping and temperature", "of": {"carriers": "holes"}, "method": {"name": "Boltzmann equation at a constant relaxation time, on HSE06's bands with spin–orbit coupling, as our own script fitted them to its levels and r²SCAN's", "program": "The DFT code and BoltzTraP2 26.3.1", "known_error": "In our tests on five undoped semimetals at 300 K, it had the wrong sign in two, and missed the measured coefficients by 8 to 79 μV/K, while it gave another, Fe₂VAl, a false gap of about 1 eV. In later tests with the DFT code on ScAs and WSi₂, whose bands overlap by over 1 eV, it had the right signs, and missed their small coefficients by up to 7 μV/K. Our only test on a doped crystal whose bands overlap by over 0.1 eV in r²SCAN was Cu₃SbSe₄, which is really a semiconductor, and there it missed measured coefficients by up to 370 μV/K. Our checks add no k-points between the lines that a note describes, so a value can occasionally be off by several times what they show, above all where many bands cross near an edge, as in a supercell."}, "notes": ["Each mass is that of one parabolic band with as many holes and the same conductivity or Seebeck coefficient. Those are of the holes alone, and count the undoped crystal's own among them.", "The values without an axis are for grains of all orientations side by side.", "While one sign of carrier conducts, the coefficient depends on how the relaxation time changes with energy, and not on its length. The second set of values has scattering in proportion to the density of states, which in doped crystals missed measurements by more, nearly always falling short, and sometimes had the wrong sign. Among undoped semimetals it had the measured sign in CoSi, NbP, NbAs, TaAs and ScAs, but on r²SCAN's bands not in Fe₂VAl.", "The highest power factor is sought among the dopings of 10¹⁷ to 10²¹ per cm³ that give the coefficient the carriers' own sign, and leave the Fermi level within 0.5 eV of the overlap.", "Doping only moves the Fermi level in the static crystal's bands, which is crude at 10²¹ per cm³. Phonon drag and polarons are left out, and whether the crystal can be so doped or so heated isn't calculated."], "caution": "Some of these results are doubtful; see the notes after them.", "structure": {"origin_choice": 2, "cell": {"a": 3.655, "c": 8.213}, "sites": [["Nb", "2c", 0.25, 0.25, 0.2391], ["Si", "2a", 0.75, 0.25, 0], ["Sb", "2c", 0.25, 0.25, 0.6165]], "relaxed_in": "r²SCAN", "starting_structure": "a calculated one from the Materials Cloud three-dimensional crystals database, as copied in the data set Massive Atomic Diversity"}, "values": {"net_doping_per_cm3": [1e+18, 1e+19, 1e+20, 1e+21], "seebeck_coefficient_microvolt_per_K": {"300 K": [-9, -9, -8, 2], "600 K": [-12, -12, -11, 1], "900 K": [-13, -13, -12, 0]}, "seebeck_coefficient_with_scattering_by_density_of_states_microvolt_per_K": {"300 K": [-12, -12, -13, -9], "600 K": [-17, -17, -17, -19], "900 K": [-17, -17, -19, -23]}, "seebeck_coefficient_by_axis_microvolt_per_K": {"a": {"300 K": [-10, -10, -10, 4], "600 K": [-13, -13, -12, 3], "900 K": [-13, -13, -12, 4]}, "c": {"300 K": [-6, -5, -5, -2], "600 K": [-9, -9, -9, -6], "900 K": [-12, -12, -12, -9]}}, "conductivity_over_relaxation_time_1e18_per_ohm_m_s": {"300 K": [100, 100, 100, 98], "600 K": [110, 110, 110, 100], "900 K": [110, 110, 110, 100]}, "conductivity_over_relaxation_time_by_axis_1e18_per_ohm_m_s": {"a": {"300 K": [110, 110, 110, 100], "600 K": [110, 110, 110, 110], "900 K": [120, 120, 110, 110]}, "c": {"300 K": [92, 92, 91, 87], "600 K": [93, 93, 92, 87], "900 K": [94, 94, 93, 88]}}, "undoped_seebeck_coefficient_microvolt_per_K": {"300 K": -9, "600 K": -12, "900 K": -13}, "undoped_seebeck_coefficient_with_scattering_by_density_of_states_microvolt_per_K": {"300 K": -12, "600 K": -17, "900 K": -17}, "undoped_seebeck_coefficient_by_axis_microvolt_per_K": {"a": {"300 K": -10, "600 K": -13, "900 K": -13}, "c": {"300 K": -6, "600 K": -9, "900 K": -12}}, "undoped_conductivity_over_relaxation_time_1e18_per_ohm_m_s": {"300 K": 100, "600 K": 110, "900 K": 110}, "undoped_conductivity_over_relaxation_time_by_axis_1e18_per_ohm_m_s": {"a": {"300 K": 110, "600 K": 110, "900 K": 120}, "c": {"300 K": 92, "600 K": 93, "900 K": 94}}, "undoped_carriers_of_each_sign_per_cm3": {"300 K": 6.8e+20, "600 K": 7.2e+20, "900 K": 7.9e+20}, "fermi_level_below_the_valence_band_top_eV": {"300 K": [0.52, 0.52, 0.53, 0.66], "600 K": [0.52, 0.52, 0.53, 0.65], "900 K": [0.51, 0.52, 0.53, 0.65]}, "conductivity_mass_in_electron_masses": {"300 K": [0.51, 0.51, 0.52, 0.58], "600 K": [0.52, 0.52, 0.53, 0.61], "900 K": [0.55, 0.55, 0.56, 0.64]}, "seebeck_mass_in_electron_masses": {"300 K": [0.62, 0.62, 0.65, 0.94], "600 K": [0.68, 0.68, 0.7, 0.89], "900 K": [0.73, 0.73, 0.74, 0.88]}, "highest_power_factor_over_relaxation_time_1e10_W_per_m_K2_s": {"300 K": null, "600 K": null, "900 K": null}, "doping_at_that_power_factor_per_cm3": {"300 K": null, "600 K": null, "900 K": null}, "seebeck_coefficient_at_that_power_factor_microvolt_per_K": {"300 K": null, "600 K": null, "900 K": null}, "overlap_of_these_bands_eV": 1.05}, "ground_state": {"method": "r²SCAN", "program": "dft", "energy_above_hull_meV_per_atom": 0, "magnetic_order": "none"}, "notes_on_the_results": {"notes": ["The bands are r²SCAN's, corrected by a fit to HSE06's own levels at 91 k-points. Near the edges the fit misses a point that is left out of it by about 20 meV, on average.", "The bands have an overlap of 1.05 eV. A narrow gap or an overlap can change much with the method, and these results with it.", "Within 0.3 eV of their top, the valence bands have maxima at Z (one valley). Valleys with a barrier of under 15 meV between them count as one. Where two bands cross, the interpolation can make the crossing look like a valley.", "The sums count the calculated bands' states within 1.2 eV of the band edges, with BoltzTraP2's limit on the Fermi function's argument (fd._FD_XMAX) set to 60. For the second set, our script finds the mean squared velocity at each energy in bins of 0.005 meV, on up to eight randomly shifted k-meshes.", "BoltzTraP2 interpolated the bands from 1,738 k-points that symmetry leaves distinct, and misses further points in and around the overlap by about 3 meV. The crystal's lattice planes lie up to 8.2 Å apart, so each k-point near a band edge was put on a line of 12 across the zone, at right angles to those planes. As a check, the sums were repeated with lines of half as many, and with a Fourier series that is smoother from one line to the next, and on a coarser mesh of the interpolated bands, each time with other random shifts. That changes the given tables of Seebeck coefficients and conductivities by 1% or less, with a coefficient's size taken as at least 86 μV/K and at most 500. Any that it changes by over 5%, or doesn't give, is null, as is an axis's coefficient wherever its conductivity is. So is any mass or power factor that rests on one, or itself changes by over 10%, or whose best doping isn't settled.", "If the real crystal has a gap, even HSE06 may leave it too narrow or closed, since the structure was relaxed without one, which can move the bonds that set it.", "The undoped crystal's own electrons and holes change the coefficient by 10 μV/K or more up to 10²¹ per cm³ at 300 K, up to 10²¹ at 600 K and up to 10²¹ at 900 K, and the second set's often at heavier doping and lower temperature too. Those values, of which some even have their sign reversed, hang on the overlap, and on giving electrons and holes the same relaxation time.", "The undoped values hang on the overlap, and the coefficient above all on the assumption that electrons and holes have the same relaxation time."]}, "run_times": {"this_property": ["r²SCAN+SOC single point with band energies, 15 runs (6 atoms, 486 k-points): from 9 s (bands at 61 k-points) to 50 s (bands at 176 k-points) on 16 vCPUs, summing to 6.2 min.", "Gaussian-process model of a hybrid's correction to the bands, 5 runs: 2 s each on 4 vCPUs (AMD EPYC), summing to 10 s.", "HSE06+SOC single point with band energies, 4 runs (6 atoms, 64 k-points, light settings): from 4.7 min to 5.0 min (both of those: bands at 18 k-points) on 16 vCPUs (AMD EPYC), summing to 19 min.", "BoltzTraP2, band interpolation and Boltzmann transport, 4 runs (6 atoms, 10 bands): from 41 s to 1.7 min (both of those: 1,738 irreducible k-points) on 4 vCPUs (AMD EPYC), summing to 5.1 min.", "BoltzTraP2, band interpolation and search for valleys (6 atoms, 10 bands, 693 irreducible k-points): 25 s on 4 vCPUs (AMD EPYC).", "Together these used 7.2 vCPU-hours."]}}